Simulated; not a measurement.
{"conductor": "W (bcc)", "boundary": "Σ11 (441)/(-2-25)[1-10] asymmetric tilt boundary", "disorientation_deg": 50.5, "series": ["The resistance of grain boundaries in W (bcc): the misorientation of the (113) twin, on other planes through [1-10]", "The resistance of the Σ11 (441)/(-2-25)[1-10] asymmetric tilt boundary in cubic conductors"], "method": "Landauer transmission at zero bias between two semi-infinite perfect crystals, from plane-wave PAW DFT in our DFT code, in r²SCAN, PBEsol, LAK (the meta-GGA of Lebeda, Aschebrock and Kümmel) and PBEsol+SOC (with spin–orbit coupling), all on one structure. The junction's potential comes from a slab of 201 atoms, with about 15 Å or more of each crystal, k-points that span 38 Å or more, a Gaussian smearing of 0.1 eV and no search for lower electronic states. Each crystal's potential comes from a bulk run of its own. The plane waves fade out smoothly around 330 eV in r²SCAN, 330 eV in PBEsol, 570 eV in LAK and 330 eV in PBEsol+SOC. The conductance per area, G, is averaged over the electrons' energies at 300 K, with the atoms at rest, and is summed over 474 inequivalent k-points in r²SCAN, which the program refined. With G₁ and G₂ the perfect crystals' ballistic conductances, the specific resistance is 1/G − (1/G₁ + 1/G₂)/2, a formula that takes the arriving electrons' directions to be randomised. 1 fΩ m² is 10⁻¹⁵ Ω m². In r²SCAN, PBEsol, LAK and PBEsol+SOC we left out the program's second self-consistent run, at 300 K and on refined k-points.", "structure_found_by": "The clean boundary is flat, ordered and at 0 K. 3,177 trials on interatomic potentials, ranked by the learned potential PET-MAD, proposed its forms. r²SCAN relaxed the best in a periodic bicrystal, whose boundaries are about 14 Å apart, and this is the lowest that ended soundly, or the simplest that ties with it. It was then set between two perfect crystals at r²SCAN's lattice, which were held at the offset of that bicrystal's grains, and r²SCAN relaxed the 26 Å between them again, in a slab with about 7 Å or more of each.", "tests": "On 15 ordered grain boundaries in 11 conductors, 25 Å of each crystal in the slab changed the resistance by at most 0.5%. Relaxing a region about 10 Å thicker around each of those boundaries changed its resistance by at most 2%. As a second code, SIESTA with TBtrans repeated 200 of our smaller ordered boundaries in PBEsol, on the same structures and by the same formula. Of those, 95 had a guest, and 183 were drawn at random. It gave no result on 2 more. Our DFT code's whole resistance differed from SIESTA's by a median 1.3%, and by at most 20%.", "lab_check": "This method missed its lab check. As a share of what measured polycrystals show for each boundary crossed, which is itself uncertain by up to twofold, the median resistance of clean coincidence boundaries was about 90% in Al, 20% in Cu and 20% in Ni. Against less certain measurements it was about 50% in Au and 80% in Mo. Aluminium's coherent twin resisted 9 times as much as in its one measurement, in each of two programs. Earlier studies by this method missed too, as real boundaries in bulk metals resisted more than the calculated ones.", "doubts": ["Some of these results are doubtful; see the notes after them."], "results": {"r²SCAN": {"specific_resistance_fOhm_m2": 1.81, "conductance_per_fOhm_m2": 0.3312, "perfect_crystal's_ballistic_conductance_per_fOhm_m2": {"lower grain": 0.815, "upper grain": 0.846}, "percent_of_channels_reflected": {"lower grain": 59.4, "upper grain": 60.9}, "percent_that_must_reflect_for_want_of_a_channel_at_the_same_wavevector_of_this_cell": {"lower grain": 10.0, "upper grain": 13.0}, "program's_estimate_of_the_k_sum's_error_in_the_conductance_percent": 0.8}, "PBEsol": {"specific_resistance_fOhm_m2": 1.6, "conductance_per_fOhm_m2": 0.3705, "perfect_crystal's_ballistic_conductance_per_fOhm_m2": {"lower grain": 0.898, "upper grain": 0.929}, "percent_of_channels_reflected": {"lower grain": 58.7, "upper grain": 60.1}, "percent_that_must_reflect_for_want_of_a_channel_at_the_same_wavevector_of_this_cell": {"lower grain": 10.0, "upper grain": 13.0}, "program's_estimate_of_the_k_sum's_error_in_the_conductance_percent": 0.8}, "LAK": {"specific_resistance_fOhm_m2": 2.2, "conductance_per_fOhm_m2": 0.2793, "perfect_crystal's_ballistic_conductance_per_fOhm_m2": {"lower grain": 0.708, "upper grain": 0.741}, "percent_of_channels_reflected": {"lower grain": 60.5, "upper grain": 62.3}, "percent_that_must_reflect_for_want_of_a_channel_at_the_same_wavevector_of_this_cell": {"lower grain": 10.0, "upper grain": 14.0}, "program's_estimate_of_the_k_sum's_error_in_the_conductance_percent": 0.8}, "PBEsol+SOC": {"specific_resistance_fOhm_m2": 1.97, "conductance_per_fOhm_m2": 0.3072, "perfect_crystal's_ballistic_conductance_per_fOhm_m2": {"lower grain": 0.764, "upper grain": 0.79}, "percent_of_channels_reflected": {"lower grain": 59.8, "upper grain": 61.1}, "percent_that_must_reflect_for_want_of_a_channel_at_the_same_wavevector_of_this_cell": {"lower grain": 13.0, "upper grain": 16.0}, "program's_estimate_of_the_k_sum's_error_in_the_conductance_percent": 0.7}}, "range_across_methods_as_percent_of_their_mean": 31.4, "resistivity_that_one_such_boundary_across_a_line_every_10_nm_would_add_uOhm_cm": {"r²SCAN": 18.1, "PBEsol": 16.0, "LAK": 22.0, "PBEsol+SOC": 19.7}, "copper_calculated_likewise": {"boundary": "Σ5 (210)[001] symmetric tilt boundary", "specific_resistance_fOhm_m2": {"r²SCAN": 0.142, "PBEsol": 0.14, "LAK": 0.146}, "this_boundary's_over_that": {"r²SCAN": 13, "PBEsol": 11, "LAK": 15}}, "the_boundary": {"about": "In r²SCAN, for the clean boundary in the periodic bicrystal. A bond joins atoms within 3.83 Å. An atom is disturbed if its neighbours lie, as a root mean square, over a tenth of the shortest bond from their places in either grain.", "lattice_constants_A": [3.169, 3.169, 3.169], "energy_J_m2": 2.847, "excess_volume_A3_per_A2": 0.31, "repeat's_area_A2": 57.7, "the_boundary's_plane_is": "no mirror or glide plane", "disturbed_atoms_per_nm2": 31.2, "net_bonds_missing_per_nm2": 19.1, "shortest_distances_A": {"bicrystal": {"W–W": 2.45}, "bulk": {"W–W": 2.74}}}, "its_electrons": {"method": "r²SCAN", "percent_reflected_at_0.15_eV_below_the_Fermi_level_at_it_and_0.15_eV_above": [59, 60, 63], "least_and_most_Bader_charge_e": {"between_the_crystals": {"W": [-0.23, 0.13]}, "in_the_lower_crystal": {"W": 0.02}}}, "structure": {"repeat_in_the_plane_A": [[4.4816, 0.0, 0.0], [2.2408, 12.8725, 0.0]], "lower_crystal": {"fills_the_heights_below_A": 0.25, "vectors_A": [[-4.4816, 0.0, 0.0], [-2.2408, -12.8725, 0.0], [-2.2408, -1.5603, 0.2758]], "atoms_A": [["W", 3.361, 6.436, 6.456]]}, "atoms_between_A": [["W", 1.12, 2.14, 0.39], ["W", 3.361, 0.583, 0.659], ["W", 3.361, 11.896, 0.939], ["W", 5.602, 10.339, 1.21], ["W", 3.361, 8.783, 1.492], ["W", 5.602, 7.225, 1.763], ["W", 3.361, 5.667, 2.044], ["W", 1.12, 4.105, 2.312], ["W", 3.361, 2.543, 2.593], ["W", 1.12, 0.981, 2.863], ["W", 5.602, 12.289, 3.145], ["W", 3.361, 10.727, 3.419], ["W", 5.602, 9.166, 3.705], ["W", 3.361, 7.609, 3.977], ["W", 1.12, 6.052, 4.255], ["W", 3.361, 4.49, 4.518], ["W", 1.12, 2.929, 4.795], ["W", 3.361, 1.366, 5.064], ["W", 3.361, 12.675, 5.353], ["W", 5.602, 11.113, 5.629], ["W", 3.361, 9.556, 5.921], ["W", 5.602, 8.001, 6.189], ["W", 3.361, 6.446, 6.471], ["W", 1.12, 4.888, 6.717], ["W", 3.361, 3.326, 7.004], ["W", 1.12, 1.759, 7.244], ["W", 3.361, 0.193, 7.556], ["W", 3.361, 11.493, 7.823], ["W", 5.602, 9.94, 8.145], ["W", 3.361, 8.383, 8.407], ["W", 5.602, 6.837, 8.684], ["W", 3.361, 5.283, 8.939], ["W", 1.12, 3.728, 9.185], ["W", 3.361, 2.156, 9.449], ["W", 1.12, 0.595, 9.692], ["W", 5.602, 11.878, 10.03], ["W", 3.361, 10.283, 10.346], ["W", 5.602, 8.758, 10.645], ["W", 3.361, 7.188, 10.945], ["W", 1.12, 5.659, 11.116], ["W", 3.361, 4.154, 11.508], ["W", 1.12, 2.569, 11.534], ["W", 3.361, 1.056, 11.99], ["W", 3.361, 12.345, 12.001], ["W", 5.602, 10.625, 12.647], ["W", 3.361, 9.059, 12.93], ["W", 5.602, 7.377, 13.125], ["W", 1.12, 4.338, 13.457], ["W", 1.12, 1.428, 13.86], ["W", 3.361, 11.46, 14.279], ["W", 3.361, 6.362, 14.297], ["W", 3.361, 3.523, 14.653], ["W", 3.361, 0.752, 15.084], ["W", 5.602, 10.932, 15.487], ["W", 5.602, 8.288, 15.55], ["W", 1.12, 5.57, 15.771], ["W", 1.12, 2.794, 16.138], ["W", 1.12, 0.044, 16.541], ["W", 3.361, 10.159, 16.784], ["W", 3.361, 7.469, 16.888], ["W", 3.361, 4.747, 17.165], ["W", 3.361, 2.017, 17.516], ["W", 5.602, 12.146, 17.883], ["W", 5.602, 9.38, 18.114], ["W", 5.602, 6.678, 18.311], ["W", 1.12, 3.968, 18.589], ["W", 1.12, 1.238, 18.926], ["W", 3.361, 11.354, 19.237], ["W", 3.361, 8.613, 19.462], ["W", 3.361, 5.911, 19.684], ["W", 3.361, 3.192, 19.985], ["W", 3.361, 0.458, 20.305], ["W", 5.602, 10.572, 20.579], ["W", 5.602, 7.839, 20.83], ["W", 1.12, 5.125, 21.082], ["W", 1.12, 2.407, 21.383], ["W", 3.361, 12.54, 21.68], ["W", 3.361, 9.795, 21.951], ["W", 3.361, 7.068, 22.204], ["W", 3.361, 4.354, 22.476], ["W", 3.361, 1.626, 22.768], ["W", 5.602, 11.76, 23.051], ["W", 5.602, 9.023, 23.321], ["W", 1.12, 6.296, 23.592], ["W", 1.12, 3.576, 23.866], ["W", 1.12, 0.844, 24.151], ["W", 3.361, 10.98, 24.425], ["W", 3.361, 8.245, 24.701], ["W", 3.361, 5.52, 24.97], ["W", 3.361, 2.791, 25.253], ["W", 3.361, 0.058, 25.529], ["W", 5.602, 10.194, 25.8], ["W", 5.602, 7.464, 26.072]], "upper_crystal": {"fills_the_heights_above_A": 26.211, "vectors_A": [[4.4816, 0.0, 0.0], [-2.2408, 12.8725, 0.0], [0.0, -2.7305, 0.2758]], "atoms_A": [["W", 3.361, 3.178, 20.005]]}}, "notes_on_the_results": {"doubts": ["In the transmission's longer slab r²SCAN leaves a force of 0.15 eV/Å on a relaxed atom."]}, "run_times": ["r²SCAN relaxation between two leads, in our DFT code (143 atoms): 607 s on 32 vCPUs (AMD EPYC 9755).", "r²SCAN transmission in our DFT code (201 atoms): 3,912 s on 32 vCPUs (AMD EPYC).", "PBEsol transmission in our DFT code (201 atoms): 2,618 s on 32 vCPUs (AMD EPYC).", "LAK transmission in our DFT code (201 atoms): 13,277 s on 32 vCPUs (Intel Xeon).", "PBEsol+SOC transmission in our DFT code (201 atoms): 1,446 s on one H100."]}